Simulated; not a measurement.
{"formula": "GaAl2N3", "space_group": "Cc", "property": "effective masses", "method": {"name": "r²SCAN without spin–orbit coupling or phonons, as the bare bands' conductivity masses, averaged over each edge's carriers at 300 K", "program": "The DFT code and BoltzTraP2 26.3.1", "known_error": "In our tests against HSE06 with spin–orbit coupling, r²SCAN's mean masses were 8% off for the electrons of 12 semiconductors and 13% off for the holes of nine, which were mostly too light."}, "notes": ["A carrier's mass is the harmonic mean over directions.", "The distance to the next band is the least at one k-point, among the states within 0.1 eV of the edge.", "Coordinates of k are in the reciprocal axes of the conventional cell.", "The remaining notes are on the crystal's structure and ground state.", "The gap in r²SCAN is typically 20 to 30% too narrow, by our tests."], "caution": "Some of these results are doubtful; see the notes after them.", "values": {"electron_mass_mₑ": 0.29, "electron_masses_by_direction_mₑ": {"at 32° from the normal to the bc plane": 0.29, "along b": 0.29, "at 32° from c": 0.3}, "electron_density_of_states_mass_mₑ": 0.31, "effective_density_of_conduction_states_at_300_K_per_cm3": 4.3e+18, "conduction_bottom_at": "Γ", "distance_to_the_next_conduction_band_eV": 2.23, "hole_mass_mₑ": 1.3, "hole_masses_by_direction_mₑ": {"at 16° from the normal to the ab plane": 1.0, "at 16° from a": 1.4, "along b": 1.7}, "hole_density_of_states_mass_mₑ": 4.9, "effective_density_of_valence_states_at_300_K_per_cm3": 2.7e+20, "valence_top_at": "Γ", "distance_to_the_next_valence_band_eV": 0.0}, "structure": {"cell": {"a": 5.403, "b": 9.359, "c": 5.404, "beta": 109.48}, "sites": [["Ga", "4a", 0, 0.0844, 0], ["Al", "4a", 0, 0.2512, 0.4998], ["Al", "4a", 0.4993, 0.0831, 0.4998], ["N", "4a", 0.3692, 0.4123, 0.118], ["N", "4a", 0.3716, 0.245, 0.6281], ["N", "4a", 0.3837, 0.083, 0.1286]], "relaxed_in": "r²SCAN", "starting_structure": "a calculated one from the Alexandria database"}, "ground_state": {"method": "r²SCAN", "program": "dft", "energy_above_hull_meV_per_atom": 18, "magnetic_order": "none"}, "notes_on_the_results": {"notes": ["HSE06 puts the conduction bottom at zone-boundary point k = (0, 1, 0), so the electrons' masses may differ from these.", "The remaining notes are on the crystal's structure and ground state.", "Another structure of this formula, one from the Materials Project in space group Cm, lies 12 meV per atom below the crystal."]}, "run_times": {"this_property": ["r²SCAN single point with band energies, 5 runs (12 atoms, 80 k-points): from 7 s (bands at 320 k-points) to 12 s (bands at 264 k-points) on 16 vCPUs (AMD EPYC), summing to 49 s.", "BoltzTraP2, band interpolation and Boltzmann transport (12 atoms, 5 bands, 675 irreducible k-points): 11 s on 4 vCPUs (Intel Xeon).", "Together these used 14 vCPU-minutes."]}}